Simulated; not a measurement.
{"series": "Loss of F from MoFₙ as a radical, in the gas", "what_changes": "the number of ligands, n", "about": "These values are gathered from the members' own records, and the series may have further members that aren't given here. A pair of members is compared in the methods that have both. The methods disagree on it if two put it in opposite orders, each by more than any stated margin, and it's otherwise too close to tell if one is within that margin. Signs are counted likewise. A percentage is null where the mean size is within the margin. Agreement between methods doesn't show that they're right.", "quantities": [{"quantity": "the reaction's enthalpy at 298 K, in kJ/mol", "methods_and_checks": ["Single points, in Gaussian bases, on PBE0-D3(BJ) structures, with shared vibrational and spin–orbit terms. CCSD(T) is in a triple-zeta basis, with MP2's correction to quadruple zeta. A member may never have been made. The check that follows covers only the members that are marked as within it. On 30 measured transition metals' bond enthalpies (nearly all to F, Cl or methyl, and none of them to Zr or Hf), ωB97M-V is off by a mean of 18 kJ/mol (4.8%), and passes the marks that were set beforehand."], "members": [{"member": "MoF6", "note": "It's within the check. ωB97M-V is 12% from this reaction's measured enthalpy, which is 396 kJ/mol by the data of Hildenbrand, Thermochemistry of Gaseous Compounds of Metals, SRI report AD-A065763; McBride, Zehe and Gordon, NASA/TP-2002-211556, Table B1; Standard Thermodynamic Properties of Chemical Substances, CRC Handbook (2000). Either may be at fault.", "ωB97M-V": 346.9, "PBE0-D3(BJ)": 352.1, "r²SCAN-D4": 406.8, "ωB97M(2)": 365.6, "CCSD(T)": 351.7}, {"member": "MoF5", "note": "It's within the check.", "ωB97M-V": 386.5, "PBE0-D3(BJ)": 383.2, "r²SCAN-D4": 424.3, "ωB97M(2)": 395.7, "CCSD(T)": 384.4}, {"member": "MoF4", "note": "It's within the check.", "ωB97M-V": 435.5, "PBE0-D3(BJ)": 430.4, "r²SCAN-D4": 455.9, "ωB97M(2)": 437.8, "CCSD(T)": 426.5}, {"member": "MoF3", "note": "It's within the check.", "ωB97M-V": 528.5, "PBE0-D3(BJ)": 517.1, "r²SCAN-D4": 530.9, "ωB97M(2)": 527.7, "CCSD(T)": 521.4}, {"member": "MoF2", "note": "It's within the check.", "ωB97M-V": 510.1, "PBE0-D3(BJ)": 496.4, "r²SCAN-D4": 508.6, "ωB97M(2)": 514.0, "CCSD(T)": 506.9}, {"member": "MoF", "note": "It's within the check.", "ωB97M-V": 472.6, "PBE0-D3(BJ)": 454.0, "r²SCAN-D4": 468.5, "ωB97M(2)": 470.3, "CCSD(T)": 459.5}], "agreement": {"margin": 4.0, "all methods": {"on_each_member's_sign": {"agree": 6, "disagree": 0}, "on_each_pair's_order": {"agree": 15, "disagree": 0}}, "PBE0-D3(BJ) against ωB97M-V": {"on_each_member's_sign": {"agree": 6, "disagree": 0}, "on_each_pair's_order": {"agree": 15, "disagree": 0}, "mean_difference": -7.82, "mean_absolute_difference_as_percent_of_the_mean_size": 2.1, "mean_absolute_difference_in_changes_between_members_as_percent_of_their_mean_size": 11.9}, "r²SCAN-D4 against ωB97M-V": {"on_each_member's_sign": {"agree": 6, "disagree": 0}, "on_each_pair's_order": {"agree": 15, "disagree": 0}, "mean_difference": 19.1, "mean_absolute_difference_as_percent_of_the_mean_size": 4.7, "mean_absolute_difference_in_changes_between_members_as_percent_of_their_mean_size": 34.6}, "ωB97M(2) against ωB97M-V": {"on_each_member's_sign": {"agree": 6, "disagree": 0}, "on_each_pair's_order": {"agree": 15, "disagree": 0}, "mean_difference": 5.17, "mean_absolute_difference_as_percent_of_the_mean_size": 1.4, "mean_absolute_difference_in_changes_between_members_as_percent_of_their_mean_size": 10.4}, "CCSD(T) against ωB97M-V": {"on_each_member's_sign": {"agree": 6, "disagree": 0}, "on_each_pair's_order": {"agree": 15, "disagree": 0}, "mean_difference": -4.95, "mean_absolute_difference_as_percent_of_the_mean_size": 1.5, "mean_absolute_difference_in_changes_between_members_as_percent_of_their_mean_size": 8.7}}}, {"quantity": "the length of the bond that breaks, in Å", "methods_and_checks": ["Relaxed in PBE0-D3(BJ), in the DFT code. On 33 measured gas-phase bond lengths, PBE0-D3(BJ) is off by a mean of 0.009 Å (0.5%), and passes the marks that were set beforehand."], "members": [{"member": "MoF6", "PBE0-D3(BJ)": 1.817}, {"member": "MoF5", "PBE0-D3(BJ)": 1.863}, {"member": "MoF4", "PBE0-D3(BJ)": 1.848}, {"member": "MoF3", "PBE0-D3(BJ)": 1.852}, {"member": "MoF2", "PBE0-D3(BJ)": 1.871}, {"member": "MoF", "PBE0-D3(BJ)": 1.891}]}]}